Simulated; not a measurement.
{"formula": "Mg5ZnSn", "space_group": "P4/mmm", "property": "electric field gradients and quadrupole couplings", "method": {"name": "r²SCAN", "program": "dft", "known_error": "In our tests on 74 crystals, 83 quadrupole couplings of various elements lay typically 10% from the measured ones, and within 25% four times in five, though small ones can be far off."}, "notes": ["The gradients are for atoms at rest. Vzz is the tensor's principal value of largest size. A coupling is the size of eQVzz/h, for the isotope's tabulated quadrupole moment Q (Stone, IAEA, INDC(NDS)-0833, 2021). A site's number counts its element's sites in the structure's order.", "Spin–orbit coupling is left out, which can move the gradients at and beside Sn. In our tests it moved some heavy elements' by next to nothing, and Bi's in Bi₂Se₃ by over half."], "caution": "Some of these results are doubtful; see the notes after them.", "structure": {"cell": {"a": 4.619, "c": 7.133}, "sites": [["Mg", "1a", 0, 0, 0], ["Mg", "4i", 0, 0.5, 0.2921], ["Zn", "1b", 0, 0, 0.5], ["Sn", "1c", 0.5, 0.5, 0]], "relaxed_in": "r²SCAN", "starting_structure": "a calculated one from the Alexandria database"}, "values": {"sites": {"Mg1": {"Vzz_1e21_V_per_m2": -0.26, "asymmetry": 0.0, "isotope": "25Mg", "quadrupole_coupling_size_MHz": 1.26, "highest_NQR_line_MHz": 0.379}, "Mg2": {"Vzz_1e21_V_per_m2": 1.31, "asymmetry": 0.89, "isotope": "25Mg", "quadrupole_coupling_size_MHz": 6.31, "highest_NQR_line_MHz": 1.7}, "Zn": {"Vzz_1e21_V_per_m2": 2.15, "asymmetry": 0.0, "Vzz_axis": "along c", "isotope": "67Zn", "quadrupole_coupling_size_MHz": 6.35, "highest_NQR_line_MHz": 1.9}, "Sn": {"Vzz_1e21_V_per_m2": -3.29, "asymmetry": 0.0}}}, "ground_state": {"method": "r²SCAN", "program": "dft", "energy_above_hull_meV_per_atom": 56, "magnetic_order": "none"}, "notes_on_the_results": {"notes": ["At Mg1, Mg2 and Sn, a coarser mesh of k-points may change the gradient by up to a quarter, or by 0.04 × 10²¹ V/m² where it is small.", "Where the asymmetry is near 1, Vzz's sign and axis say little."]}, "run_times": {"this_property": ["r²SCAN single point with electric field gradients (7 atoms, 2,592 k-points): 9 s on 16 vCPUs (AMD EPYC).", "r²SCAN single point with electric field gradients (7 atoms, 1,210 k-points): 16 s on 4 vCPUs (AMD EPYC).", "Together these used 3.5 vCPU-minutes."]}}